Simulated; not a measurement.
{"formula": "Zr5Ni2Rh", "space_group": "I4/mcm", "property": "relaxed structure and formation energy", "method": {"name": "r²SCAN", "program": "dft", "known_error": "On alloys and other crystals with few anions or none in our tests, it missed measured formation enthalpies by 0.05 eV per atom and volumes by 1.5% on average. Its competing phases and elements may have used any of our builds. Put on one zero, their energies agreed within 0.13 meV per atom in nine of ten, but about one magnetic run in fifty ended in another state."}, "notes": ["A learned potential took the relaxation's first steps, and DFT finished it. No distortion of lower symmetry was looked for, except any that an order of spins or orbitals brings, so the crystal may be unstable against one.", "The hull is built from a list of measured and predicted phases of these elements, in the same method. Most of those were relaxed by a learned potential and then loosely by DFT, which in a few left the potential's cell as it was.", "In our tests the cohesive energies of 22 transition metals missed by 0.4 eV per atom on average, and a compound carries its elements' errors in proportion.", "The states at the Fermi level are averaged over about 0.1 eV.", "A label such as Zr1 counts that element's sites, in the structure's order.", "The formation energy is relative to ω-Zr (lower in r²SCAN than its usual form), ferromagnetic fcc Ni and fcc Rh.", "Our list of phases has no other structure of this formula, so none was compared."], "structure": {"cell": {"a": 6.536, "c": 13.929}, "sites": [["Zr", "4c", 0, 0, 0], ["Zr", "16l", 0.1691, 0.6691, 0.15], ["Ni", "8h", 0.3716, 0.8716, 0], ["Rh", "4a", 0, 0, 0.25]], "relaxed_in": "r²SCAN", "before_relaxation": {"source": "a calculated one from the Alexandria database", "space_group": "I4/mcm", "cell": {"a": 6.593, "c": 13.908}, "sites": [["Zr", "4c", 0, 0, 0], ["Zr", "16l", 0.1681, 0.6681, 0.1499], ["Ni", "8h", 0.3713, 0.8713, 0], ["Rh", "4a", 0, 0, 0.25]]}}, "values": {"formation_energy_eV_per_atom": -0.408, "energy_above_hull_meV_per_atom": 44, "cohesive_energy_eV_per_atom": 5.81, "band_gap_eV": 0.0, "states_at_fermi_level_per_eV_per_atom": 1.19, "unenhanced_sommerfeld_coefficient_mJ_per_K2_per_mol_of_atoms": 2.8, "density_g_per_cm3": 7.55, "volume_Å3_per_atom": 18.59, "magnetic_order": "none", "dimensions_of_bonding": 3, "is_polar": false, "nearest_neighbours_Å": {"Ni–Ni": 2.37, "Zr–Ni": 2.57, "Zr–Rh": 2.8}, "neighbours": {"Zr1": "4 Ni at 2.57 Å, 8 Zr at 3.20 Å and 2 Rh at 3.48 Å", "Zr2": "2 Rh at 2.80 Å, 3 Ni (1 at 2.80 and 2 at 2.87 Å) and 10 Zr at 3.13 to 3.56 Å", "Ni": "1 Ni at 2.37 Å and 8 Zr (2 at 2.57, 2 at 2.80 and 4 at 2.87 Å)", "Rh": "10 Zr (8 at 2.80 and 2 at 3.48 Å)"}, "lowest_mixture_of_other_formulas": [{"formula": "Zr4NiRh", "space_group": "I422", "share_of_atoms": 0.75, "formation_energy_eV_per_atom": -0.451, "structure_is_from": "Alexandria"}, {"formula": "ZrNi", "space_group": "Cmcm", "share_of_atoms": 0.25, "formation_energy_eV_per_atom": -0.456, "structure_is_from": "the Materials Project"}], "energy_above_that_mixture_meV_per_atom": 44}, "notes_on_the_results": {"notes": ["No lower state came from starting with parallel or opposed spins."]}, "run_times": {"relaxation_and_ground_state": ["The learned potential PET-OMat, first guess at the structure, which DFT may not use (16 atoms): 14 s on 4 vCPUs (AMD EPYC).", "r²SCAN single point, 13 runs (16 atoms): from 11 s (147 k-points, light settings) to 33 s (147 k-points, spin-polarised, light settings) on 4 vCPUs, summing to 5.3 min.", "r²SCAN single point, 7 runs (spin-polarised, light settings): from 18 s to 41 s (both of those: 16 atoms, 147 k-points) on 16 vCPUs (AMD EPYC), summing to 3.4 min.", "r²SCAN relaxation (16 atoms, 147 k-points, 5 steps): 14 s on 16 vCPUs (AMD EPYC).", "r²SCAN single point with band energies (16 atoms, 147 k-points, bands at 90 k-points): 12 s on 16 vCPUs (AMD EPYC).", "Together these used 83 vCPU-minutes."]}}